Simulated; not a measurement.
{"series": "On amorphous HfO₂ with 6.7 F per nm², a reagent hands one Cl to one Hf atom, and leaves with one of the surface's halogen atoms", "what_changes": "the reagent", "about": "These values are gathered from the members' own records, and the series may have further members that aren't given here. A pair of members is compared in the methods that have both. The methods disagree on it if two put it in opposite orders, each by more than any stated margin, and it's otherwise too close to tell if one is within that margin. Signs are counted likewise. A percentage is null where the mean size is within the margin. Agreement between methods doesn't show that they're right.", "quantities": [{"quantity": "the barrier from the lowest earlier minimum on the surface to the saddle, in eV", "methods_and_checks": ["A model of a step in thermal atomic layer etching. Materials and reagents are varied systematically, so this pair needn't be a known or workable etch. A star marks what is bound to the surface. Each gas is the one written molecule, though some would condense or form dimers, as those of Al and Ga do strongly. Plane-wave PAW DFT on slabs in the DFT code, with no zero-point terms. A learned potential proposed the structures, r²SCAN+rVV10 converged them, and any other method is a single point on those. This sort missed our check against the temperatures at which chlorosilanes begin to exchange Cl for F on fluoride powders, which tests only an order. Over 14 cases, the path's highest point over the free reagent in r²SCAN+rVV10 put 16 of 22 like pairs (73%) in the measured order, where the mark was 75% and chance gives 50%. No other reagent or sort of surface was tested. Si(CH₃)₄, which doesn't react, lay above SiCl₄ on 5 of the 5 fluorides that have both values, where the mark was 5 of 6. No single step's measured barrier was found. RPBE has no dispersion term, so can put a state that dispersion binds, as it does a large adsorbed molecule, far too high. The methods' agreement is therefore also counted without it. A search with twice the effort and another seed led DFT to a highest saddle or a product over 0.1 eV lower in 8 of 28 repeated cases (by up to 1.19 eV), and to another sort of outcome in 3. On bare oxides alone, it found a lower one in 4 of 7. "], "members": [{"member": "AlCl(CH₃)₂", "note": "F* + AlCl(CH₃)₂ → Cl* + AlF(CH₃)₂. Al goes to a terminal F of the same Hf atom. The Al–F bond is already made at the path's start, and its forming may have a barrier. In r²SCAN+rVV10 this path's own products lie 1.3 eV above the saddle. No path was converged up to one of its minima, so a higher saddle may lie there. The whole face can rebuild to a lower form. Its starting surface lies 0.2 eV above its lowest form. Its own record lists a doubt. It counts from the gas bound at another site.", "r²SCAN+rVV10": 0.75, "HSE06-D3(BJ)": 1.01, "rev-vdW-DF2": 0.82, "RPBE": 0.71, "ωB97M-V": 0.83}, {"member": "AlCl₂(CH₃)", "note": "F* + AlCl₂(CH₃) → Cl* + AlFCl(CH₃). Al goes to a terminal F of the same Hf atom. The Al–F bond is already made at the path's start, and its forming may have a barrier. In r²SCAN+rVV10 this path's own products lie 1.7 eV above the saddle. No path was converged up to one of its minima, so a higher saddle may lie there. The whole face can rebuild to a lower form. Its starting surface lies 0.2 eV above its lowest form. Its own record lists a doubt. It counts from the gas bound at another site.", "r²SCAN+rVV10": 0.64, "HSE06-D3(BJ)": 0.82, "rev-vdW-DF2": 0.66, "RPBE": 0.67, "ωB97M-V": 0.68}, {"member": "AlCl₃", "note": "F* + AlCl₃ → Cl* + AlFCl₂. Al goes to a bridging F of the same Hf atom. In r²SCAN+rVV10 this path's own products lie 1.8 eV above the saddle. No path was converged up to one of its minima, so a higher saddle may lie there. The whole face can rebuild to a lower form. Its starting surface lies 0.2 eV above its lowest form. Its own record lists a doubt. In the adsorbed complex, from which the barrier counts, the gas is bonded to Hf73, Hf74 and F77 and not to the reacting site. In r²SCAN+rVV10 0.52 eV of that value is its move from there to the path's start.", "r²SCAN+rVV10": 0.57, "HSE06-D3(BJ)": 0.71, "rev-vdW-DF2": 0.59, "RPBE": 0.57, "ωB97M-V": 0.57}, {"member": "BCl₃", "note": "No reliable value was found."}, {"member": "CCl₄", "note": "F* + CCl₄ → Cl* + CFCl₃. C goes to a terminal F of the same Hf atom. On its way CCl₃ is held as a cation, with a Bader charge of +0.8. The whole face can rebuild to a lower form. The gap all but closes on the way. Its path's highest saddle is another motion's."}, {"member": "GaCl₃", "note": "F* + GaCl₃ → Cl* + GaFCl₂. Ga goes to a terminal F of the same Hf atom. The Ga–F bond is already made at the path's start, and its forming may have a barrier. In r²SCAN+rVV10 this path's own products lie 1.6 eV above the saddle. No path was converged up to one of its minima, so a higher saddle may lie there. The whole face can rebuild to a lower form. Its starting surface lies 0.2 eV above its lowest form. Its own record lists a doubt. It counts from the gas bound at another site.", "r²SCAN+rVV10": 0.88, "HSE06-D3(BJ)": 1.1, "rev-vdW-DF2": 0.93, "RPBE": 0.62, "ωB97M-V": 0.98}, {"member": "GeCl₄", "note": "F* + GeCl₄ → Cl* + GeFCl₃. Ge goes to a terminal F of the same Hf atom. In r²SCAN+rVV10 this path's own products lie 0.3 eV above the saddle. The whole face can rebuild to a lower form. Its starting surface lies 0.2 eV above its lowest form. Its own record lists a doubt. It counts from the gas bound at another site.", "r²SCAN+rVV10": 0.79, "HSE06-D3(BJ)": 0.88, "rev-vdW-DF2": 0.79, "RPBE": 0.65, "ωB97M-V": 0.82}, {"member": "HCl", "note": "F* + HCl → Cl* + HF. H goes to a terminal F of the same Hf atom. In r²SCAN+rVV10 this path's own products lie 0.4 eV above the saddle. The whole face can rebuild to a lower form. Its starting surface lies 0.2 eV above its lowest form. Its own record lists a doubt. It counts from the gas bound at another site.", "r²SCAN+rVV10": 0.56, "HSE06-D3(BJ)": 0.64, "rev-vdW-DF2": 0.54, "RPBE": 0.48, "ωB97M-V": 0.54}, {"member": "NbCl₅", "note": "No reliable value was found."}, {"member": "SOCl₂", "note": "F* + SOCl₂ → Cl* + SOFCl. S goes to a terminal F of the same Hf atom. No path was converged up to one of its minima, so a higher saddle may lie there. The whole face can rebuild to a lower form. Its starting surface lies 0.2 eV above its lowest form. Its own record lists a doubt. It counts from the gas bound at another site.", "r²SCAN+rVV10": 1.26, "HSE06-D3(BJ)": 1.59, "rev-vdW-DF2": 1.11, "RPBE": 0.8}, {"member": "SiCl(CH₃)₃", "note": "F* + SiCl(CH₃)₃ → Cl* + SiF(CH₃)₃. Si goes to a terminal F of the same Hf atom. The whole face can rebuild to a lower form. Its starting surface lies 0.2 eV above its lowest form. Its own record lists a doubt. It counts from the gas bound at another site.", "r²SCAN+rVV10": 1.01, "HSE06-D3(BJ)": 1.12, "rev-vdW-DF2": 0.98, "RPBE": 0.96, "ωB97M-V": 0.94}, {"member": "SiCl₂(CH₃)₂", "note": "F* + SiCl₂(CH₃)₂ → Cl* + SiFCl(CH₃)₂. Si goes to a terminal F of the same Hf atom. No path was converged up to one of its minima, so a higher saddle may lie there. The whole face can rebuild to a lower form. Its starting surface lies 0.2 eV above its lowest form. Its own record lists a doubt. It counts from the gas bound at another site.", "r²SCAN+rVV10": 1.09, "HSE06-D3(BJ)": 1.27, "rev-vdW-DF2": 1.07, "RPBE": 0.81, "ωB97M-V": 1.15}, {"member": "SiCl₃(CH₃)", "note": "F* + SiCl₃(CH₃) → Cl* + SiFCl₂(CH₃). Si goes to a terminal F of the same Hf atom. The whole face can rebuild to a lower form. Its starting surface lies 0.2 eV above its lowest form. Its own record lists a doubt. It counts from the gas bound at another site.", "r²SCAN+rVV10": 0.85, "HSE06-D3(BJ)": 0.91, "rev-vdW-DF2": 0.84, "RPBE": 0.75, "ωB97M-V": 0.85}, {"member": "SiCl₄", "note": "F* + SiCl₄ → Cl* + SiFCl₃. Si goes to a terminal F of the same Hf atom. The whole face can rebuild to a lower form. Its starting surface lies 0.2 eV above its lowest form. Its own record lists a doubt. It counts from the gas bound at another site.", "r²SCAN+rVV10": 0.88, "HSE06-D3(BJ)": 1.05, "rev-vdW-DF2": 0.9, "RPBE": 0.73, "ωB97M-V": 0.95}, {"member": "SiHCl(CH₃)₂", "note": "F* + SiHCl(CH₃)₂ → Cl* + SiHF(CH₃)₂. Si goes to a terminal F of the same Hf atom. No path was converged up to one of its minima, so a higher saddle may lie there. The whole face can rebuild to a lower form. Its starting surface lies 0.2 eV above its lowest form. Its own record lists a doubt. It counts from the gas bound at another site.", "r²SCAN+rVV10": 1.04, "HSE06-D3(BJ)": 1.22, "rev-vdW-DF2": 1.02, "RPBE": 0.72, "ωB97M-V": 1.07}, {"member": "SnCl₄", "note": "F* + SnCl₄ → Cl* + SnFCl₃. Sn goes to a terminal F of the same Hf atom. The Sn–F bond is already made at the path's start, and its forming may have a barrier. In r²SCAN+rVV10 this path's own products lie 1.0 eV above the saddle. No path was converged up to one of its minima, so a higher saddle may lie there. The whole face can rebuild to a lower form. Its starting surface lies 0.2 eV above its lowest form. Its own record lists a doubt. It counts from the gas bound at another site. In the adsorbed complex one of the surface's F atoms, F82, has also moved 2.9 Å and left Hf64 for the Sn. Cl99 bridges Hf64 and Hf74 in its place, with its Sn–Cl bond 12% longer than in the gas. ", "r²SCAN+rVV10": 1.04, "HSE06-D3(BJ)": 1.1, "rev-vdW-DF2": 0.9, "RPBE": 0.57, "ωB97M-V": 0.98}, {"member": "TiCl₄", "note": "No reliable value was found."}], "agreement": {"margin": 0.03, "all methods but RPBE": {"on_each_member's_sign": {"agree": 13, "disagree": 0}, "on_each_pair's_order": {"agree": 64, "disagree": 4, "too_close_to_tell": 10}}, "all methods": {"on_each_member's_sign": {"agree": 13, "disagree": 0}, "on_each_pair's_order": {"agree": 48, "disagree": 17, "too_close_to_tell": 13}}, "HSE06-D3(BJ) against r²SCAN+rVV10": {"on_each_member's_sign": {"agree": 13, "disagree": 0}, "on_each_pair's_order": {"agree": 66, "disagree": 2, "too_close_to_tell": 10}, "mean_difference": 0.158, "mean_absolute_difference_as_percent_of_the_mean_size": 18.1, "mean_absolute_difference_in_changes_between_members_as_percent_of_their_mean_size": 37.3}, "rev-vdW-DF2 against r²SCAN+rVV10": {"on_each_member's_sign": {"agree": 13, "disagree": 0}, "on_each_pair's_order": {"agree": 67, "disagree": 0, "too_close_to_tell": 11}, "mean_difference": -0.0162, "mean_absolute_difference_as_percent_of_the_mean_size": 5.0, "mean_absolute_difference_in_changes_between_members_as_percent_of_their_mean_size": 27.6}, "ωB97M-V against r²SCAN+rVV10": {"on_each_member's_sign": {"agree": 12, "disagree": 0}, "on_each_pair's_order": {"agree": 52, "disagree": 1, "too_close_to_tell": 13}, "mean_difference": 0.0217, "mean_absolute_difference_as_percent_of_the_mean_size": 5.5, "mean_absolute_difference_in_changes_between_members_as_percent_of_their_mean_size": 28.9}, "RPBE against r²SCAN+rVV10": {"on_each_member's_sign": {"agree": 13, "disagree": 0}, "on_each_pair's_order": {"agree": 52, "disagree": 11, "too_close_to_tell": 15}, "mean_difference": -0.178, "mean_absolute_difference_as_percent_of_the_mean_size": 21.0, "mean_absolute_difference_in_changes_between_members_as_percent_of_their_mean_size": 77.2}}}, {"quantity": "the largest rise on the whole way from the reactants to the products, any desorption included, in eV", "methods_and_checks": ["A model of a step in thermal atomic layer etching. Materials and reagents are varied systematically, so this pair needn't be a known or workable etch. A star marks what is bound to the surface. Each gas is the one written molecule, though some would condense or form dimers, as those of Al and Ga do strongly. Plane-wave PAW DFT on slabs in the DFT code, with no zero-point terms. A learned potential proposed the structures, r²SCAN+rVV10 converged them, and any other method is a single point on those. This sort missed our check against the temperatures at which chlorosilanes begin to exchange Cl for F on fluoride powders, which tests only an order. Over 14 cases, the path's highest point over the free reagent in r²SCAN+rVV10 put 16 of 22 like pairs (73%) in the measured order, where the mark was 75% and chance gives 50%. No other reagent or sort of surface was tested. Si(CH₃)₄, which doesn't react, lay above SiCl₄ on 5 of the 5 fluorides that have both values, where the mark was 5 of 6. No single step's measured barrier was found. RPBE has no dispersion term, so can put a state that dispersion binds, as it does a large adsorbed molecule, far too high. The methods' agreement is therefore also counted without it. A search with twice the effort and another seed led DFT to a highest saddle or a product over 0.1 eV lower in 8 of 28 repeated cases (by up to 1.19 eV), and to another sort of outcome in 3. On bare oxides alone, it found a lower one in 4 of 7. "], "members": [{"member": "AlCl(CH₃)₂", "note": "F* + AlCl(CH₃)₂ → Cl* + AlF(CH₃)₂. Al goes to a terminal F of the same Hf atom. The Al–F bond is already made at the path's start, and its forming may have a barrier. In r²SCAN+rVV10 this path's own products lie 1.3 eV above the saddle. No path was converged up to one of its minima, so a higher saddle may lie there. The whole face can rebuild to a lower form. Its starting surface lies 0.2 eV above its lowest form. In r²SCAN+rVV10 it is the leaving molecule's desorption (with any later settling of the surface), after the exchange, from the most strongly bound state that was found, into which no path was calculated. Along the path alone it's 2.06 eV. Its own record lists a doubt.", "r²SCAN+rVV10": 2.41, "HSE06-D3(BJ)": 2.41, "rev-vdW-DF2": 2.03, "RPBE": 1.21, "ωB97M-V": 2.35}, {"member": "AlCl₂(CH₃)", "note": "F* + AlCl₂(CH₃) → Cl* + AlFCl(CH₃). Al goes to a terminal F of the same Hf atom. The Al–F bond is already made at the path's start, and its forming may have a barrier. In r²SCAN+rVV10 this path's own products lie 1.7 eV above the saddle. No path was converged up to one of its minima, so a higher saddle may lie there. The whole face can rebuild to a lower form. Its starting surface lies 0.2 eV above its lowest form. In r²SCAN+rVV10 it is the leaving molecule's desorption (with any later settling of the surface), after the exchange, from the most strongly bound state that was found, into which no path was calculated. Along the path alone it's 2.37 eV. Its own record lists a doubt.", "r²SCAN+rVV10": 2.68, "HSE06-D3(BJ)": 2.67, "rev-vdW-DF2": 2.26, "RPBE": 1.36, "ωB97M-V": 2.61}, {"member": "AlCl₃", "note": "F* + AlCl₃ → Cl* + AlFCl₂. Al goes to a bridging F of the same Hf atom. In r²SCAN+rVV10 this path's own products lie 1.8 eV above the saddle. No path was converged up to one of its minima, so a higher saddle may lie there. The whole face can rebuild to a lower form. Its starting surface lies 0.2 eV above its lowest form. In r²SCAN+rVV10 it is the leaving molecule's desorption (with any later settling of the surface), after the exchange, from the most strongly bound state that was found, into which no path was calculated. Along the path alone it's 2.36 eV. Its own record lists a doubt.", "r²SCAN+rVV10": 2.65, "HSE06-D3(BJ)": 2.7, "rev-vdW-DF2": 2.18, "RPBE": 1.06, "ωB97M-V": 2.62}, {"member": "BCl₃", "note": "F* + BCl₃ → Cl* + BFCl₂. B goes to a terminal F of the same Hf atom. The barrier counts from a state in which one of the gas's ligands is also bonded to another metal atom than the reacting one, and so includes its release from there. No path was converged up to one of its minima, so a higher saddle may lie there. The whole face can rebuild to a lower form. Its starting surface lies 0.2 eV above its lowest form. In r²SCAN+rVV10 it is the leaving molecule's desorption (with any later settling of the surface), after the exchange, from the most strongly bound state that was found, into which no path was calculated. Along the path alone it's 1.18 eV. Its own record lists a doubt.", "r²SCAN+rVV10": 1.66, "HSE06-D3(BJ)": 1.69, "rev-vdW-DF2": 1.29, "RPBE": 0.32, "ωB97M-V": 1.67}, {"member": "CCl₄", "note": "F* + CCl₄ → Cl* + CFCl₃. C goes to a terminal F of the same Hf atom. On its way CCl₃ is held as a cation, with a Bader charge of +0.8. The whole face can rebuild to a lower form. The gap all but closes on the way. Its path's highest saddle is another motion's."}, {"member": "GaCl₃", "note": "F* + GaCl₃ → Cl* + GaFCl₂. Ga goes to a terminal F of the same Hf atom. The Ga–F bond is already made at the path's start, and its forming may have a barrier. In r²SCAN+rVV10 this path's own products lie 1.6 eV above the saddle. No path was converged up to one of its minima, so a higher saddle may lie there. The whole face can rebuild to a lower form. Its starting surface lies 0.2 eV above its lowest form. Its own record lists a doubt. It counts from the gas bound at another site.", "r²SCAN+rVV10": 2.44, "HSE06-D3(BJ)": 2.51, "rev-vdW-DF2": 2.02, "RPBE": 0.7, "ωB97M-V": 2.49}, {"member": "GeCl₄", "note": "F* + GeCl₄ → Cl* + GeFCl₃. Ge goes to a terminal F of the same Hf atom. In r²SCAN+rVV10 this path's own products lie 0.3 eV above the saddle. The whole face can rebuild to a lower form. Its starting surface lies 0.2 eV above its lowest form. Its own record lists a doubt. It counts from the gas bound at another site.", "r²SCAN+rVV10": 1.08, "HSE06-D3(BJ)": 1.14, "rev-vdW-DF2": 0.93, "RPBE": 1.0, "ωB97M-V": 1.1}, {"member": "HCl", "note": "F* + HCl → Cl* + HF. H goes to a terminal F of the same Hf atom. In r²SCAN+rVV10 this path's own products lie 0.4 eV above the saddle. The whole face can rebuild to a lower form. Its starting surface lies 0.2 eV above its lowest form. In r²SCAN+rVV10 it is the leaving molecule's desorption (with any later settling of the surface), after the exchange, from the most strongly bound state that a separate search found, into which no path was calculated. Along the path alone it's 0.96 eV. Its own record lists a doubt. ", "r²SCAN+rVV10": 1.16, "HSE06-D3(BJ)": 1.07, "rev-vdW-DF2": 0.99, "RPBE": 0.64, "ωB97M-V": 1.03}, {"member": "NbCl₅", "note": "No reliable value was found."}, {"member": "SOCl₂", "note": "F* + SOCl₂ → Cl* + SOFCl. S goes to a terminal F of the same Hf atom. No path was converged up to one of its minima, so a higher saddle may lie there. The whole face can rebuild to a lower form. Its starting surface lies 0.2 eV above its lowest form. Its own record lists a doubt. It counts from the gas bound at another site.", "r²SCAN+rVV10": 1.26, "HSE06-D3(BJ)": 1.59, "rev-vdW-DF2": 1.11, "RPBE": 1.04}, {"member": "SiCl(CH₃)₃", "note": "F* + SiCl(CH₃)₃ → Cl* + SiF(CH₃)₃. Si goes to a terminal F of the same Hf atom. The whole face can rebuild to a lower form. Its starting surface lies 0.2 eV above its lowest form. In r²SCAN+rVV10 it is the leaving molecule's desorption (with any later settling of the surface), after the exchange, from the most strongly bound state that a separate search found, into which no path was calculated. Along the path alone it's 1.01 eV. Its own record lists a doubt.", "r²SCAN+rVV10": 1.12, "HSE06-D3(BJ)": 1.22, "rev-vdW-DF2": 0.98, "RPBE": 1.01, "ωB97M-V": 1.17}, {"member": "SiCl₂(CH₃)₂", "note": "F* + SiCl₂(CH₃)₂ → Cl* + SiFCl(CH₃)₂. Si goes to a terminal F of the same Hf atom. No path was converged up to one of its minima, so a higher saddle may lie there. The whole face can rebuild to a lower form. Its starting surface lies 0.2 eV above its lowest form. Its own record lists a doubt. It counts from the gas bound at another site.", "r²SCAN+rVV10": 1.09, "HSE06-D3(BJ)": 1.27, "rev-vdW-DF2": 1.07, "RPBE": 0.98, "ωB97M-V": 1.15}, {"member": "SiCl₃(CH₃)", "note": "No reliable value was found."}, {"member": "SiCl₄", "note": "F* + SiCl₄ → Cl* + SiFCl₃. Si goes to a terminal F of the same Hf atom. The whole face can rebuild to a lower form. Its starting surface lies 0.2 eV above its lowest form. Its own record lists a doubt. It counts from the gas bound at another site.", "r²SCAN+rVV10": 0.88, "HSE06-D3(BJ)": 1.05, "rev-vdW-DF2": 0.9, "RPBE": 1.06, "ωB97M-V": 0.95}, {"member": "SiHCl(CH₃)₂", "note": "F* + SiHCl(CH₃)₂ → Cl* + SiHF(CH₃)₂. Si goes to a terminal F of the same Hf atom. No path was converged up to one of its minima, so a higher saddle may lie there. The whole face can rebuild to a lower form. Its starting surface lies 0.2 eV above its lowest form. In r²SCAN+rVV10 it is the leaving molecule's desorption (with any later settling of the surface), after the exchange, from the most strongly bound state that a separate search found, into which no path was calculated. Along the path alone it's 1.04 eV. Its own record lists a doubt.", "r²SCAN+rVV10": 1.17, "HSE06-D3(BJ)": 1.22, "rev-vdW-DF2": 1.02, "RPBE": 0.87, "ωB97M-V": 1.15}, {"member": "SnCl₄", "note": "F* + SnCl₄ → Cl* + SnFCl₃. Sn goes to a terminal F of the same Hf atom. The Sn–F bond is already made at the path's start, and its forming may have a barrier. In r²SCAN+rVV10 this path's own products lie 1.0 eV above the saddle. No path was converged up to one of its minima, so a higher saddle may lie there. The whole face can rebuild to a lower form. Its starting surface lies 0.2 eV above its lowest form. Its own record lists a doubt. It counts from the gas bound at another site. In the adsorbed complex one of the surface's F atoms, F82, has also moved 2.9 Å and left Hf64 for the Sn. Cl99 bridges Hf64 and Hf74 in its place, with its Sn–Cl bond 12% longer than in the gas. ", "r²SCAN+rVV10": 2.09, "HSE06-D3(BJ)": 2.01, "rev-vdW-DF2": 1.55, "RPBE": 1.15, "ωB97M-V": 1.99}, {"member": "TiCl₄", "note": "F* + TiCl₄ → Cl* + TiFCl₃. Ti goes to a terminal F of the same Hf atom. The Ti–F bond is already made at the path's start, and its forming may have a barrier. In r²SCAN+rVV10 this path's own products lie 0.7 eV above the saddle. No path was converged up to one of its minima, so a higher saddle may lie there. The whole face can rebuild to a lower form. Its starting surface lies 0.2 eV above its lowest form. Its own record lists a doubt. It counts from the gas bound at another site. In the adsorbed complex one of the surface's F atoms, F82, has also moved 2.9 Å and left Hf64 for the Ti. Cl99 bridges Hf64 and Hf74 in its place, with its Ti–Cl bond 16% longer than in the gas. ", "r²SCAN+rVV10": 1.68, "HSE06-D3(BJ)": 1.7, "rev-vdW-DF2": 1.19, "RPBE": 0.76, "ωB97M-V": 1.62}], "agreement": {"margin": 0.03, "all methods but RPBE": {"on_each_member's_sign": {"agree": 14, "disagree": 0}, "on_each_pair's_order": {"agree": 78, "disagree": 4, "too_close_to_tell": 9}}, "all methods": {"on_each_member's_sign": {"agree": 14, "disagree": 0}, "on_each_pair's_order": {"agree": 46, "disagree": 36, "too_close_to_tell": 9}}, "HSE06-D3(BJ) against r²SCAN+rVV10": {"on_each_member's_sign": {"agree": 14, "disagree": 0}, "on_each_pair's_order": {"agree": 79, "disagree": 4, "too_close_to_tell": 8}, "mean_difference": 0.0629, "mean_absolute_difference_as_percent_of_the_mean_size": 5.3, "mean_absolute_difference_in_changes_between_members_as_percent_of_their_mean_size": 16.0}, "rev-vdW-DF2 against r²SCAN+rVV10": {"on_each_member's_sign": {"agree": 14, "disagree": 0}, "on_each_pair's_order": {"agree": 81, "disagree": 2, "too_close_to_tell": 8}, "mean_difference": -0.275, "mean_absolute_difference_as_percent_of_the_mean_size": 16.6, "mean_absolute_difference_in_changes_between_members_as_percent_of_their_mean_size": 28.6}, "ωB97M-V against r²SCAN+rVV10": {"on_each_member's_sign": {"agree": 13, "disagree": 0}, "on_each_pair's_order": {"agree": 67, "disagree": 3, "too_close_to_tell": 8}, "mean_difference": -0.0162, "mean_absolute_difference_as_percent_of_the_mean_size": 3.3, "mean_absolute_difference_in_changes_between_members_as_percent_of_their_mean_size": 9.9}, "RPBE against r²SCAN+rVV10": {"on_each_member's_sign": {"agree": 14, "disagree": 0}, "on_each_pair's_order": {"agree": 46, "disagree": 34, "too_close_to_tell": 11}, "mean_difference": -0.729, "mean_absolute_difference_as_percent_of_the_mean_size": 45.2, "mean_absolute_difference_in_changes_between_members_as_percent_of_their_mean_size": 99.9}}}, {"quantity": "the saddle's energy from the gas, in eV", "methods_and_checks": ["A model of a step in thermal atomic layer etching. Materials and reagents are varied systematically, so this pair needn't be a known or workable etch. A star marks what is bound to the surface. Each gas is the one written molecule, though some would condense or form dimers, as those of Al and Ga do strongly. Plane-wave PAW DFT on slabs in the DFT code, with no zero-point terms. A learned potential proposed the structures, r²SCAN+rVV10 converged them, and any other method is a single point on those. This sort missed our check against the temperatures at which chlorosilanes begin to exchange Cl for F on fluoride powders, which tests only an order. Over 14 cases, the path's highest point over the free reagent in r²SCAN+rVV10 put 16 of 22 like pairs (73%) in the measured order, where the mark was 75% and chance gives 50%. No other reagent or sort of surface was tested. Si(CH₃)₄, which doesn't react, lay above SiCl₄ on 5 of the 5 fluorides that have both values, where the mark was 5 of 6. No single step's measured barrier was found. RPBE has no dispersion term, so can put a state that dispersion binds, as it does a large adsorbed molecule, far too high. The methods' agreement is therefore also counted without it. A search with twice the effort and another seed led DFT to a highest saddle or a product over 0.1 eV lower in 8 of 28 repeated cases (by up to 1.19 eV), and to another sort of outcome in 3. On bare oxides alone, it found a lower one in 4 of 7. "], "members": [{"member": "AlCl(CH₃)₂", "note": "F* + AlCl(CH₃)₂ → Cl* + AlF(CH₃)₂. Al goes to a terminal F of the same Hf atom. The Al–F bond is already made at the path's start, and its forming may have a barrier. In r²SCAN+rVV10 this path's own products lie 1.3 eV above the saddle. No path was converged up to one of its minima, so a higher saddle may lie there. The whole face can rebuild to a lower form. Its starting surface lies 0.2 eV above its lowest form. Its own record lists a doubt.", "r²SCAN+rVV10": -1.28, "HSE06-D3(BJ)": -1.15, "rev-vdW-DF2": -0.86, "RPBE": 0.26, "ωB97M-V": -1.25}, {"member": "AlCl₂(CH₃)", "note": "F* + AlCl₂(CH₃) → Cl* + AlFCl(CH₃). Al goes to a terminal F of the same Hf atom. The Al–F bond is already made at the path's start, and its forming may have a barrier. In r²SCAN+rVV10 this path's own products lie 1.7 eV above the saddle. No path was converged up to one of its minima, so a higher saddle may lie there. The whole face can rebuild to a lower form. Its starting surface lies 0.2 eV above its lowest form. Its own record lists a doubt.", "r²SCAN+rVV10": -1.72, "HSE06-D3(BJ)": -1.63, "rev-vdW-DF2": -1.33, "RPBE": -0.25, "ωB97M-V": -1.67}, {"member": "AlCl₃", "note": "F* + AlCl₃ → Cl* + AlFCl₂. Al goes to a bridging F of the same Hf atom. In r²SCAN+rVV10 this path's own products lie 1.8 eV above the saddle. No path was converged up to one of its minima, so a higher saddle may lie there. The whole face can rebuild to a lower form. Its starting surface lies 0.2 eV above its lowest form. Its own record lists a doubt.", "r²SCAN+rVV10": -1.77, "HSE06-D3(BJ)": -1.69, "rev-vdW-DF2": -1.37, "RPBE": -0.33, "ωB97M-V": -1.73}, {"member": "BCl₃", "note": "F* + BCl₃ → Cl* + BFCl₂. B goes to a terminal F of the same Hf atom. The barrier counts from a state in which one of the gas's ligands is also bonded to another metal atom than the reacting one, and so includes its release from there. No path was converged up to one of its minima, so a higher saddle may lie there. The whole face can rebuild to a lower form. Its starting surface lies 0.2 eV above its lowest form. Its own record lists a doubt. ", "r²SCAN+rVV10": -0.33, "HSE06-D3(BJ)": -0.29, "rev-vdW-DF2": -0.19, "RPBE": 0.32, "ωB97M-V": -0.34}, {"member": "CCl₄", "note": "F* + CCl₄ → Cl* + CFCl₃. C goes to a terminal F of the same Hf atom. On its way CCl₃ is held as a cation, with a Bader charge of +0.8. The whole face can rebuild to a lower form. The gap all but closes on the way. Its path's highest saddle is another motion's."}, {"member": "GaCl₃", "note": "F* + GaCl₃ → Cl* + GaFCl₂. Ga goes to a terminal F of the same Hf atom. The Ga–F bond is already made at the path's start, and its forming may have a barrier. In r²SCAN+rVV10 this path's own products lie 1.6 eV above the saddle. No path was converged up to one of its minima, so a higher saddle may lie there. The whole face can rebuild to a lower form. Its starting surface lies 0.2 eV above its lowest form. Its own record lists a doubt.", "r²SCAN+rVV10": -0.97, "HSE06-D3(BJ)": -0.84, "rev-vdW-DF2": -0.49, "RPBE": 0.55, "ωB97M-V": -0.92}, {"member": "GeCl₄", "note": "F* + GeCl₄ → Cl* + GeFCl₃. Ge goes to a terminal F of the same Hf atom. In r²SCAN+rVV10 this path's own products lie 0.3 eV above the saddle. The whole face can rebuild to a lower form. Its starting surface lies 0.2 eV above its lowest form. Its own record lists a doubt.", "r²SCAN+rVV10": 0.03, "HSE06-D3(BJ)": 0.05, "rev-vdW-DF2": 0.23, "RPBE": 1.0, "ωB97M-V": 0.04}, {"member": "HCl", "note": "F* + HCl → Cl* + HF. H goes to a terminal F of the same Hf atom. In r²SCAN+rVV10 this path's own products lie 0.4 eV above the saddle. The whole face can rebuild to a lower form. Its starting surface lies 0.2 eV above its lowest form. Its own record lists a doubt.", "r²SCAN+rVV10": -0.15, "HSE06-D3(BJ)": -0.07, "rev-vdW-DF2": -0.03, "RPBE": 0.3, "ωB97M-V": -0.02}, {"member": "NbCl₅", "note": "F* + NbCl₅ → Cl* + NbFCl₄. Nb goes to a bridging F that isn't bonded to that Hf atom. The Nb–F bond is already made at the path's start, and its forming may have a barrier. In r²SCAN+rVV10 this path's own products lie 0.6 eV above the saddle. No path was converged up to one of its minima, so a higher saddle may lie there. Once the gas had left, the ligand moved to another atom. The whole face can rebuild to a lower form. Its starting surface lies 0.2 eV above its lowest form. Its own record lists a doubt. ", "r²SCAN+rVV10": -0.69, "HSE06-D3(BJ)": -0.75, "rev-vdW-DF2": -0.31, "RPBE": 1.17, "ωB97M-V": -0.81}, {"member": "SOCl₂", "note": "F* + SOCl₂ → Cl* + SOFCl. S goes to a terminal F of the same Hf atom. No path was converged up to one of its minima, so a higher saddle may lie there. The whole face can rebuild to a lower form. Its starting surface lies 0.2 eV above its lowest form. Its own record lists a doubt.", "r²SCAN+rVV10": 0.32, "HSE06-D3(BJ)": 0.51, "rev-vdW-DF2": 0.38, "RPBE": 1.04}, {"member": "SiCl(CH₃)₃", "note": "F* + SiCl(CH₃)₃ → Cl* + SiF(CH₃)₃. Si goes to a terminal F of the same Hf atom. The whole face can rebuild to a lower form. Its starting surface lies 0.2 eV above its lowest form. Its own record lists a doubt.", "r²SCAN+rVV10": 0.11, "HSE06-D3(BJ)": 0.14, "rev-vdW-DF2": 0.25, "RPBE": 1.01, "ωB97M-V": 0.06}, {"member": "SiCl₂(CH₃)₂", "note": "F* + SiCl₂(CH₃)₂ → Cl* + SiFCl(CH₃)₂. Si goes to a terminal F of the same Hf atom. No path was converged up to one of its minima, so a higher saddle may lie there. The whole face can rebuild to a lower form. Its starting surface lies 0.2 eV above its lowest form. Its own record lists a doubt.", "r²SCAN+rVV10": 0.11, "HSE06-D3(BJ)": 0.13, "rev-vdW-DF2": 0.26, "RPBE": 0.98, "ωB97M-V": 0.09}, {"member": "SiCl₃(CH₃)", "note": "F* + SiCl₃(CH₃) → Cl* + SiFCl₂(CH₃). Si goes to a terminal F of the same Hf atom. The whole face can rebuild to a lower form. Its starting surface lies 0.2 eV above its lowest form. Its own record lists a doubt.", "r²SCAN+rVV10": 0.07, "HSE06-D3(BJ)": 0.07, "rev-vdW-DF2": 0.25, "RPBE": 1.07, "ωB97M-V": 0.05}, {"member": "SiCl₄", "note": "F* + SiCl₄ → Cl* + SiFCl₃. Si goes to a terminal F of the same Hf atom. The whole face can rebuild to a lower form. Its starting surface lies 0.2 eV above its lowest form. Its own record lists a doubt.", "r²SCAN+rVV10": 0.13, "HSE06-D3(BJ)": 0.12, "rev-vdW-DF2": 0.3, "RPBE": 1.06, "ωB97M-V": 0.12}, {"member": "SiHCl(CH₃)₂", "note": "F* + SiHCl(CH₃)₂ → Cl* + SiHF(CH₃)₂. Si goes to a terminal F of the same Hf atom. No path was converged up to one of its minima, so a higher saddle may lie there. The whole face can rebuild to a lower form. Its starting surface lies 0.2 eV above its lowest form. Its own record lists a doubt.", "r²SCAN+rVV10": 0.02, "HSE06-D3(BJ)": 0.04, "rev-vdW-DF2": 0.17, "RPBE": 0.87, "ωB97M-V": -0.01}, {"member": "SnCl₄", "note": "F* + SnCl₄ → Cl* + SnFCl₃. Sn goes to a terminal F of the same Hf atom. The Sn–F bond is already made at the path's start, and its forming may have a barrier. In r²SCAN+rVV10 this path's own products lie 1.0 eV above the saddle. No path was converged up to one of its minima, so a higher saddle may lie there. The whole face can rebuild to a lower form. Its starting surface lies 0.2 eV above its lowest form. Its own record lists a doubt.", "r²SCAN+rVV10": -0.48, "HSE06-D3(BJ)": -0.35, "rev-vdW-DF2": -0.06, "RPBE": 1.15, "ωB97M-V": -0.44}, {"member": "TiCl₄", "note": "No reliable value was found."}], "agreement": {"margin": 0.03, "all methods but RPBE": {"on_each_member's_sign": {"agree": 12, "disagree": 0, "too_close_to_tell": 3}, "on_each_pair's_order": {"agree": 92, "disagree": 1, "too_close_to_tell": 12}}, "all methods": {"on_each_member's_sign": {"agree": 7, "disagree": 6, "too_close_to_tell": 2}, "on_each_pair's_order": {"agree": 68, "disagree": 22, "too_close_to_tell": 15}}, "HSE06-D3(BJ) against r²SCAN+rVV10": {"on_each_member's_sign": {"agree": 13, "disagree": 0, "too_close_to_tell": 2}, "on_each_pair's_order": {"agree": 99, "disagree": 0, "too_close_to_tell": 6}, "mean_difference": 0.0593, "mean_absolute_difference_as_percent_of_the_mean_size": 12.6, "mean_absolute_difference_in_changes_between_members_as_percent_of_their_mean_size": 10.0}, "rev-vdW-DF2 against r²SCAN+rVV10": {"on_each_member's_sign": {"agree": 12, "disagree": 0, "too_close_to_tell": 3}, "on_each_pair's_order": {"agree": 94, "disagree": 1, "too_close_to_tell": 10}, "mean_difference": 0.253, "mean_absolute_difference_as_percent_of_the_mean_size": 46.5, "mean_absolute_difference_in_changes_between_members_as_percent_of_their_mean_size": 20.6}, "ωB97M-V against r²SCAN+rVV10": {"on_each_member's_sign": {"agree": 11, "disagree": 0, "too_close_to_tell": 3}, "on_each_pair's_order": {"agree": 83, "disagree": 0, "too_close_to_tell": 8}, "mean_difference": 0.00643, "mean_absolute_difference_as_percent_of_the_mean_size": 7.8, "mean_absolute_difference_in_changes_between_members_as_percent_of_their_mean_size": 8.5}, "RPBE against r²SCAN+rVV10": {"on_each_member's_sign": {"agree": 7, "disagree": 6, "too_close_to_tell": 2}, "on_each_pair's_order": {"agree": 71, "disagree": 22, "too_close_to_tell": 12}, "mean_difference": 1.12, "mean_absolute_difference_as_percent_of_the_mean_size": 205.4, "mean_absolute_difference_in_changes_between_members_as_percent_of_their_mean_size": 62.7}}}, {"quantity": "the adsorption energy, in eV", "methods_and_checks": ["A model of a step in thermal atomic layer etching. Materials and reagents are varied systematically, so this pair needn't be a known or workable etch. A star marks what is bound to the surface. Each gas is the one written molecule, though some would condense or form dimers, as those of Al and Ga do strongly. Plane-wave PAW DFT on slabs in the DFT code, with no zero-point terms. A learned potential proposed the structures, r²SCAN+rVV10 converged them, and any other method is a single point on those. This sort missed our check against the temperatures at which chlorosilanes begin to exchange Cl for F on fluoride powders, which tests only an order. Over 14 cases, the path's highest point over the free reagent in r²SCAN+rVV10 put 16 of 22 like pairs (73%) in the measured order, where the mark was 75% and chance gives 50%. No other reagent or sort of surface was tested. Si(CH₃)₄, which doesn't react, lay above SiCl₄ on 5 of the 5 fluorides that have both values, where the mark was 5 of 6. No single step's measured barrier was found. RPBE has no dispersion term, so can put a state that dispersion binds, as it does a large adsorbed molecule, far too high. The methods' agreement is therefore also counted without it. A search with twice the effort and another seed led DFT to a highest saddle or a product over 0.1 eV lower in 8 of 28 repeated cases (by up to 1.19 eV), and to another sort of outcome in 3. On bare oxides alone, it found a lower one in 4 of 7. "], "members": [{"member": "AlCl(CH₃)₂", "note": "F* + AlCl(CH₃)₂ → Cl* + AlF(CH₃)₂. The gas is bound as an adduct, by its Al to the surface's O. The whole face can rebuild to a lower form. Its starting surface lies 0.2 eV above its lowest form. Its own record lists a doubt.", "r²SCAN+rVV10": -2.03, "HSE06-D3(BJ)": -2.16, "rev-vdW-DF2": -1.68, "RPBE": -0.45, "ωB97M-V": -2.09}, {"member": "AlCl₂(CH₃)", "note": "F* + AlCl₂(CH₃) → Cl* + AlFCl(CH₃). The gas is bound as an adduct, by its Al to the surface's F. The whole face can rebuild to a lower form. Its starting surface lies 0.2 eV above its lowest form. Its own record lists a doubt.", "r²SCAN+rVV10": -2.36, "HSE06-D3(BJ)": -2.44, "rev-vdW-DF2": -1.99, "RPBE": -0.92, "ωB97M-V": -2.35}, {"member": "AlCl₃", "note": "F* + AlCl₃ → Cl* + AlFCl₂. The gas is bound as an adduct, by its Al to the surface's F. The whole face can rebuild to a lower form. Its starting surface lies 0.2 eV above its lowest form. Its own record lists a doubt.", "r²SCAN+rVV10": -2.34, "HSE06-D3(BJ)": -2.4, "rev-vdW-DF2": -1.95, "RPBE": -0.89, "ωB97M-V": -2.29}, {"member": "BCl₃", "note": "F* + BCl₃ → Cl* + BFCl₂. The gas is bound as an adduct, by its B to the surface's O. The whole face can rebuild to a lower form. Its starting surface lies 0.2 eV above its lowest form. Its own record lists a doubt.", "r²SCAN+rVV10": -1.51, "HSE06-D3(BJ)": -1.65, "rev-vdW-DF2": -1.17, "RPBE": 0.13, "ωB97M-V": -1.55}, {"member": "CCl₄", "note": "F* + CCl₄ → Cl* + CFCl₃. The whole face can rebuild to a lower form. Its starting surface lies 0.2 eV above its lowest form. The gap all but closes on the way. Its own record lists a doubt.", "r²SCAN+rVV10": -0.78, "HSE06-D3(BJ)": -0.85, "rev-vdW-DF2": -0.6, "RPBE": 0.37}, {"member": "GaCl₃", "note": "F* + GaCl₃ → Cl* + GaFCl₂. The gas is bound as an adduct, by its Ga to the surface's O. The whole face can rebuild to a lower form. Its starting surface lies 0.2 eV above its lowest form. Its own record lists a doubt.", "r²SCAN+rVV10": -1.85, "HSE06-D3(BJ)": -1.95, "rev-vdW-DF2": -1.42, "RPBE": -0.07, "ωB97M-V": -1.9}, {"member": "GeCl₄", "note": "F* + GeCl₄ → Cl* + GeFCl₃. The whole face can rebuild to a lower form. Its starting surface lies 0.2 eV above its lowest form. Its own record lists a doubt.", "r²SCAN+rVV10": -0.76, "HSE06-D3(BJ)": -0.83, "rev-vdW-DF2": -0.56, "RPBE": 0.36, "ωB97M-V": -0.78}, {"member": "HCl", "note": "F* + HCl → Cl* + HF. The whole face can rebuild to a lower form. Its starting surface lies 0.2 eV above its lowest form. Its own record lists a doubt.", "r²SCAN+rVV10": -0.71, "HSE06-D3(BJ)": -0.7, "rev-vdW-DF2": -0.58, "RPBE": -0.18, "ωB97M-V": -0.56}, {"member": "NbCl₅", "note": "No reliable value was found."}, {"member": "SOCl₂", "note": "F* + SOCl₂ → Cl* + SOFCl. The whole face can rebuild to a lower form. Its starting surface lies 0.2 eV above its lowest form. Its own record lists a doubt.", "r²SCAN+rVV10": -0.94, "HSE06-D3(BJ)": -1.07, "rev-vdW-DF2": -0.73, "RPBE": 0.24}, {"member": "SiCl(CH₃)₃", "note": "F* + SiCl(CH₃)₃ → Cl* + SiF(CH₃)₃. The whole face can rebuild to a lower form. Its starting surface lies 0.2 eV above its lowest form. Its own record lists a doubt.", "r²SCAN+rVV10": -0.9, "HSE06-D3(BJ)": -0.98, "rev-vdW-DF2": -0.74, "RPBE": 0.05, "ωB97M-V": -0.88}, {"member": "SiCl₂(CH₃)₂", "note": "F* + SiCl₂(CH₃)₂ → Cl* + SiFCl(CH₃)₂. The whole face can rebuild to a lower form. Its starting surface lies 0.2 eV above its lowest form. Its own record lists a doubt.", "r²SCAN+rVV10": -0.98, "HSE06-D3(BJ)": -1.14, "rev-vdW-DF2": -0.81, "RPBE": 0.17, "ωB97M-V": -1.06}, {"member": "SiCl₃(CH₃)", "note": "F* + SiCl₃(CH₃) → Cl* + SiFCl₂(CH₃). The whole face can rebuild to a lower form. Its starting surface lies 0.2 eV above its lowest form. Its own record lists a doubt.", "r²SCAN+rVV10": -0.78, "HSE06-D3(BJ)": -0.84, "rev-vdW-DF2": -0.59, "RPBE": 0.32, "ωB97M-V": -0.79}, {"member": "SiCl₄", "note": "F* + SiCl₄ → Cl* + SiFCl₃. The whole face can rebuild to a lower form. Its starting surface lies 0.2 eV above its lowest form. Its own record lists a doubt.", "r²SCAN+rVV10": -0.76, "HSE06-D3(BJ)": -0.94, "rev-vdW-DF2": -0.6, "RPBE": 0.33, "ωB97M-V": -0.83}, {"member": "SiHCl(CH₃)₂", "note": "F* + SiHCl(CH₃)₂ → Cl* + SiHF(CH₃)₂. The whole face can rebuild to a lower form. Its starting surface lies 0.2 eV above its lowest form. Its own record lists a doubt.", "r²SCAN+rVV10": -1.02, "HSE06-D3(BJ)": -1.18, "rev-vdW-DF2": -0.85, "RPBE": 0.15, "ωB97M-V": -1.08}, {"member": "SnCl₄", "note": "F* + SnCl₄ → Cl* + SnFCl₃. The gas is bound as an adduct, by its Sn to the surface's F. The whole face can rebuild to a lower form. Its starting surface lies 0.2 eV above its lowest form. Its own record lists a doubt. In the adsorbed complex one of the surface's F atoms, F82, has also moved 2.9 Å and left Hf64 for the Sn. Cl99 bridges Hf64 and Hf74 in its place, with its Sn–Cl bond 12% longer than in the gas. ", "r²SCAN+rVV10": -1.52, "HSE06-D3(BJ)": -1.44, "rev-vdW-DF2": -0.96, "RPBE": 0.58, "ωB97M-V": -1.41}, {"member": "TiCl₄", "note": "F* + TiCl₄ → Cl* + TiFCl₃. The gas is bound as an adduct, by its Ti to the surface's F. The whole face can rebuild to a lower form. Its starting surface lies 0.2 eV above its lowest form. Its own record lists a doubt. In the adsorbed complex one of the surface's F atoms, F82, has also moved 2.9 Å and left Hf64 for the Ti. Cl99 bridges Hf64 and Hf74 in its place, with its Ti–Cl bond 16% longer than in the gas. ", "r²SCAN+rVV10": -1.65, "HSE06-D3(BJ)": -1.7, "rev-vdW-DF2": -1.14, "RPBE": 0.4, "ωB97M-V": -1.64}], "agreement": {"margin": 0.03, "all methods but RPBE": {"on_each_member's_sign": {"agree": 16, "disagree": 0}, "on_each_pair's_order": {"agree": 105, "disagree": 0, "too_close_to_tell": 15}}, "all methods": {"on_each_member's_sign": {"agree": 5, "disagree": 11}, "on_each_pair's_order": {"agree": 77, "disagree": 32, "too_close_to_tell": 11}}, "HSE06-D3(BJ) against r²SCAN+rVV10": {"on_each_member's_sign": {"agree": 16, "disagree": 0}, "on_each_pair's_order": {"agree": 112, "disagree": 0, "too_close_to_tell": 8}, "mean_difference": -0.0862, "mean_absolute_difference_as_percent_of_the_mean_size": 7.5, "mean_absolute_difference_in_changes_between_members_as_percent_of_their_mean_size": 11.2}, "rev-vdW-DF2 against r²SCAN+rVV10": {"on_each_member's_sign": {"agree": 16, "disagree": 0}, "on_each_pair's_order": {"agree": 106, "disagree": 0, "too_close_to_tell": 14}, "mean_difference": 0.282, "mean_absolute_difference_as_percent_of_the_mean_size": 21.6, "mean_absolute_difference_in_changes_between_members_as_percent_of_their_mean_size": 23.4}, "ωB97M-V against r²SCAN+rVV10": {"on_each_member's_sign": {"agree": 14, "disagree": 0}, "on_each_pair's_order": {"agree": 85, "disagree": 0, "too_close_to_tell": 6}, "mean_difference": -0.00286, "mean_absolute_difference_as_percent_of_the_mean_size": 3.9, "mean_absolute_difference_in_changes_between_members_as_percent_of_their_mean_size": 11.0}, "RPBE against r²SCAN+rVV10": {"on_each_member's_sign": {"agree": 5, "disagree": 11}, "on_each_pair's_order": {"agree": 77, "disagree": 32, "too_close_to_tell": 11}, "mean_difference": 1.34, "mean_absolute_difference_as_percent_of_the_mean_size": 102.8, "mean_absolute_difference_in_changes_between_members_as_percent_of_their_mean_size": 70.0}}}, {"quantity": "the reaction energy, in eV", "methods_and_checks": ["A model of a step in thermal atomic layer etching. Materials and reagents are varied systematically, so this pair needn't be a known or workable etch. A star marks what is bound to the surface. Each gas is the one written molecule, though some would condense or form dimers, as those of Al and Ga do strongly. Plane-wave PAW DFT on slabs in the DFT code, with no zero-point terms. A learned potential proposed the structures, r²SCAN+rVV10 converged them, and any other method is a single point on those. This sort missed our check against the temperatures at which chlorosilanes begin to exchange Cl for F on fluoride powders, which tests only an order. Over 14 cases, the path's highest point over the free reagent in r²SCAN+rVV10 put 16 of 22 like pairs (73%) in the measured order, where the mark was 75% and chance gives 50%. No other reagent or sort of surface was tested. Si(CH₃)₄, which doesn't react, lay above SiCl₄ on 5 of the 5 fluorides that have both values, where the mark was 5 of 6. No single step's measured barrier was found. RPBE has no dispersion term, so can put a state that dispersion binds, as it does a large adsorbed molecule, far too high. The methods' agreement is therefore also counted without it. A search with twice the effort and another seed led DFT to a highest saddle or a product over 0.1 eV lower in 8 of 28 repeated cases (by up to 1.19 eV), and to another sort of outcome in 3. On bare oxides alone, it found a lower one in 4 of 7. "], "members": [{"member": "AlCl(CH₃)₂", "note": "F* + AlCl(CH₃)₂ → Cl* + AlF(CH₃)₂. The whole face can rebuild to a lower form. The surfaces before and after are each in the lowest form that was found with the ligand on that atom, and not the path's own. Any moves count from a rebuilt surface, 0.21 eV below the prepared one in r²SCAN+rVV10, in which the Hf atom has 5 F and 1 O as neighbours. An O and an F beside that atom have traded sites. Its own record lists a doubt.", "r²SCAN+rVV10": -0.02, "rev-vdW-DF2": -0.06, "RPBE": 0.06, "HSE06-D3(BJ)": -0.11, "ωB97M-V": -0.03}, {"member": "AlCl₂(CH₃)", "note": "F* + AlCl₂(CH₃) → Cl* + AlFCl(CH₃). The whole face can rebuild to a lower form. The surfaces before and after are each in the lowest form that was found with the ligand on that atom, and not the path's own. Any moves count from a rebuilt surface, 0.21 eV below the prepared one in r²SCAN+rVV10, in which the Hf atom has 5 F and 1 O as neighbours. An O and an F beside that atom have traded sites. Its own record lists a doubt.", "r²SCAN+rVV10": -0.04, "rev-vdW-DF2": -0.08, "RPBE": 0.04, "HSE06-D3(BJ)": -0.13, "ωB97M-V": -0.06}, {"member": "AlCl₃", "note": "F* + AlCl₃ → Cl* + AlFCl₂. The whole face can rebuild to a lower form. The surfaces before and after are each in the lowest form that was found with the ligand on that atom, and not the path's own. Any moves count from a rebuilt surface, 0.21 eV below the prepared one in r²SCAN+rVV10, in which the Hf atom has 5 F and 1 O as neighbours. An O and an F beside that atom have traded sites. Its own record lists a doubt.", "r²SCAN+rVV10": -0.03, "rev-vdW-DF2": -0.07, "RPBE": 0.05, "HSE06-D3(BJ)": -0.12, "ωB97M-V": -0.04}, {"member": "BCl₃", "note": "F* + BCl₃ → Cl* + BFCl₂. The whole face can rebuild to a lower form. The surfaces before and after are each in the lowest form that was found with the ligand on that atom, and not the path's own. Any moves count from a rebuilt surface, 0.21 eV below the prepared one in r²SCAN+rVV10, in which the Hf atom has 5 F and 1 O as neighbours. An O and an F beside that atom have traded sites. Its own record lists a doubt.", "r²SCAN+rVV10": -0.41, "rev-vdW-DF2": -0.37, "RPBE": -0.27, "HSE06-D3(BJ)": -0.51, "ωB97M-V": -0.43}, {"member": "CCl₄", "note": "F* + CCl₄ → Cl* + CFCl₃. The whole face can rebuild to a lower form. The gap all but closes on the way. The surfaces before and after are each in the lowest form that was found with the ligand on that atom, and not the path's own. Any moves count from a rebuilt surface, 0.21 eV below the prepared one in r²SCAN+rVV10, in which the Hf atom has 5 F and 1 O as neighbours. An O and an F beside that atom have traded sites. Its own record lists a doubt.", "r²SCAN+rVV10": -0.06, "rev-vdW-DF2": 0.01, "RPBE": 0.05, "HSE06-D3(BJ)": -0.15, "ωB97M-V": -0.03}, {"member": "GaCl₃", "note": "F* + GaCl₃ → Cl* + GaFCl₂. The whole face can rebuild to a lower form. The surfaces before and after are each in the lowest form that was found with the ligand on that atom, and not the path's own. Any moves count from a rebuilt surface, 0.21 eV below the prepared one in r²SCAN+rVV10, in which the Hf atom has 5 F and 1 O as neighbours. An O and an F beside that atom have traded sites. Its own record lists a doubt.", "r²SCAN+rVV10": 0.55, "rev-vdW-DF2": 0.52, "RPBE": 0.6, "HSE06-D3(BJ)": 0.46, "ωB97M-V": 0.55}, {"member": "GeCl₄", "note": "F* + GeCl₄ → Cl* + GeFCl₃. The whole face can rebuild to a lower form. The surfaces before and after are each in the lowest form that was found with the ligand on that atom, and not the path's own. Any moves count from a rebuilt surface, 0.21 eV below the prepared one in r²SCAN+rVV10, in which the Hf atom has 5 F and 1 O as neighbours. An O and an F beside that atom have traded sites. Its own record lists a doubt.", "r²SCAN+rVV10": 0.27, "rev-vdW-DF2": 0.3, "RPBE": 0.36, "HSE06-D3(BJ)": 0.21, "ωB97M-V": 0.28}, {"member": "HCl", "note": "F* + HCl → Cl* + HF. The whole face can rebuild to a lower form. The surfaces before and after are each in the lowest form that was found with the ligand on that atom, and not the path's own. Any moves count from a rebuilt surface, 0.21 eV below the prepared one in r²SCAN+rVV10, in which the Hf atom has 5 F and 1 O as neighbours. An O and an F beside that atom have traded sites. Its own record lists a doubt.", "r²SCAN+rVV10": 0.2, "rev-vdW-DF2": 0.18, "RPBE": 0.27, "HSE06-D3(BJ)": 0.03, "ωB97M-V": 0.18}, {"member": "NbCl₅", "note": "F* + NbCl₅ → Cl* + NbFCl₄. The whole face can rebuild to a lower form. The surfaces before and after are each in the lowest form that was found with the ligand on that atom, and not the path's own. Any moves count from a rebuilt surface, 0.21 eV below the prepared one in r²SCAN+rVV10, in which the Hf atom has 5 F and 1 O as neighbours. An O and an F beside that atom have traded sites. Its own record lists a doubt.", "r²SCAN+rVV10": -0.05, "rev-vdW-DF2": -0.04, "RPBE": 0.01, "HSE06-D3(BJ)": -0.11, "ωB97M-V": -0.1}, {"member": "SOCl₂", "note": "F* + SOCl₂ → Cl* + SOFCl. The whole face can rebuild to a lower form. The surfaces before and after are each in the lowest form that was found with the ligand on that atom, and not the path's own. Any moves count from a rebuilt surface, 0.21 eV below the prepared one in r²SCAN+rVV10, in which the Hf atom has 5 F and 1 O as neighbours. An O and an F beside that atom have traded sites. Its own record lists a doubt.", "r²SCAN+rVV10": 0.15, "rev-vdW-DF2": 0.2, "RPBE": 0.28, "HSE06-D3(BJ)": 0.02, "ωB97M-V": 0.02}, {"member": "SiCl(CH₃)₃", "note": "F* + SiCl(CH₃)₃ → Cl* + SiF(CH₃)₃. The whole face can rebuild to a lower form. The surfaces before and after are each in the lowest form that was found with the ligand on that atom, and not the path's own. Any moves count from a rebuilt surface, 0.21 eV below the prepared one in r²SCAN+rVV10, in which the Hf atom has 5 F and 1 O as neighbours. An O and an F beside that atom have traded sites. Its own record lists a doubt.", "r²SCAN+rVV10": -0.2, "rev-vdW-DF2": -0.18, "RPBE": -0.08, "HSE06-D3(BJ)": -0.27, "ωB97M-V": -0.2}, {"member": "SiCl₂(CH₃)₂", "note": "F* + SiCl₂(CH₃)₂ → Cl* + SiFCl(CH₃)₂. The whole face can rebuild to a lower form. The surfaces before and after are each in the lowest form that was found with the ligand on that atom, and not the path's own. Any moves count from a rebuilt surface, 0.21 eV below the prepared one in r²SCAN+rVV10, in which the Hf atom has 5 F and 1 O as neighbours. An O and an F beside that atom have traded sites. Its own record lists a doubt.", "r²SCAN+rVV10": -0.27, "rev-vdW-DF2": -0.25, "RPBE": -0.14, "HSE06-D3(BJ)": -0.34, "ωB97M-V": -0.27}, {"member": "SiCl₃(CH₃)", "note": "F* + SiCl₃(CH₃) → Cl* + SiFCl₂(CH₃). The whole face can rebuild to a lower form. The surfaces before and after are each in the lowest form that was found with the ligand on that atom, and not the path's own. Any moves count from a rebuilt surface, 0.21 eV below the prepared one in r²SCAN+rVV10, in which the Hf atom has 5 F and 1 O as neighbours. An O and an F beside that atom have traded sites. Its own record lists a doubt.", "r²SCAN+rVV10": -0.32, "rev-vdW-DF2": -0.29, "RPBE": -0.18, "HSE06-D3(BJ)": -0.38, "ωB97M-V": -0.32}, {"member": "SiCl₄", "note": "F* + SiCl₄ → Cl* + SiFCl₃. The whole face can rebuild to a lower form. The surfaces before and after are each in the lowest form that was found with the ligand on that atom, and not the path's own. Any moves count from a rebuilt surface, 0.21 eV below the prepared one in r²SCAN+rVV10, in which the Hf atom has 5 F and 1 O as neighbours. An O and an F beside that atom have traded sites. Its own record lists a doubt.", "r²SCAN+rVV10": -0.34, "rev-vdW-DF2": -0.3, "RPBE": -0.19, "HSE06-D3(BJ)": -0.4, "ωB97M-V": -0.34}, {"member": "SiHCl(CH₃)₂", "note": "F* + SiHCl(CH₃)₂ → Cl* + SiHF(CH₃)₂. The whole face can rebuild to a lower form. The surfaces before and after are each in the lowest form that was found with the ligand on that atom, and not the path's own. Any moves count from a rebuilt surface, 0.21 eV below the prepared one in r²SCAN+rVV10, in which the Hf atom has 5 F and 1 O as neighbours. An O and an F beside that atom have traded sites. Its own record lists a doubt.", "r²SCAN+rVV10": -0.19, "rev-vdW-DF2": -0.18, "RPBE": -0.06, "HSE06-D3(BJ)": -0.27, "ωB97M-V": -0.2}, {"member": "SnCl₄", "note": "F* + SnCl₄ → Cl* + SnFCl₃. The whole face can rebuild to a lower form. The surfaces before and after are each in the lowest form that was found with the ligand on that atom, and not the path's own. Any moves count from a rebuilt surface, 0.21 eV below the prepared one in r²SCAN+rVV10, in which the Hf atom has 5 F and 1 O as neighbours. An O and an F beside that atom have traded sites. Its own record lists a doubt.", "r²SCAN+rVV10": 0.52, "rev-vdW-DF2": 0.51, "RPBE": 0.57, "HSE06-D3(BJ)": 0.46, "ωB97M-V": 0.54}, {"member": "TiCl₄", "note": "F* + TiCl₄ → Cl* + TiFCl₃. The whole face can rebuild to a lower form. The surfaces before and after are each in the lowest form that was found with the ligand on that atom, and not the path's own. Any moves count from a rebuilt surface, 0.21 eV below the prepared one in r²SCAN+rVV10, in which the Hf atom has 5 F and 1 O as neighbours. An O and an F beside that atom have traded sites. Its own record lists a doubt.", "r²SCAN+rVV10": -0.01, "rev-vdW-DF2": -0.03, "RPBE": 0.02, "HSE06-D3(BJ)": -0.11, "ωB97M-V": -0.06}], "agreement": {"margin": 0.03, "all methods but RPBE": {"on_each_member's_sign": {"agree": 11, "disagree": 0, "too_close_to_tell": 6}, "on_each_pair's_order": {"agree": 117, "disagree": 4, "too_close_to_tell": 15}}, "all methods": {"on_each_member's_sign": {"agree": 9, "disagree": 4, "too_close_to_tell": 4}, "on_each_pair's_order": {"agree": 117, "disagree": 4, "too_close_to_tell": 15}}, "rev-vdW-DF2 against r²SCAN+rVV10": {"on_each_member's_sign": {"agree": 13, "disagree": 0, "too_close_to_tell": 4}, "on_each_pair's_order": {"agree": 117, "disagree": 2, "too_close_to_tell": 17}, "mean_difference": 0.00706, "mean_absolute_difference_as_percent_of_the_mean_size": 14.3, "mean_absolute_difference_in_changes_between_members_as_percent_of_their_mean_size": 12.8}, "HSE06-D3(BJ) against r²SCAN+rVV10": {"on_each_member's_sign": {"agree": 12, "disagree": 0, "too_close_to_tell": 5}, "on_each_pair's_order": {"agree": 119, "disagree": 0, "too_close_to_tell": 17}, "mean_difference": -0.0865, "mean_absolute_difference_as_percent_of_the_mean_size": 40.5, "mean_absolute_difference_in_changes_between_members_as_percent_of_their_mean_size": 9.4}, "ωB97M-V against r²SCAN+rVV10": {"on_each_member's_sign": {"agree": 12, "disagree": 0, "too_close_to_tell": 5}, "on_each_pair's_order": {"agree": 119, "disagree": 0, "too_close_to_tell": 17}, "mean_difference": -0.0153, "mean_absolute_difference_as_percent_of_the_mean_size": 10.5, "mean_absolute_difference_in_changes_between_members_as_percent_of_their_mean_size": 11.1}, "RPBE against r²SCAN+rVV10": {"on_each_member's_sign": {"agree": 11, "disagree": 2, "too_close_to_tell": 4}, "on_each_pair's_order": {"agree": 117, "disagree": 0, "too_close_to_tell": 19}, "mean_difference": 0.0965, "mean_absolute_difference_as_percent_of_the_mean_size": 45.2, "mean_absolute_difference_in_changes_between_members_as_percent_of_their_mean_size": 13.8}}}]}